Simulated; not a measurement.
{"formula": "FeOF", "space_group": "P2_1/c", "property": "band gap and magnetic moments under pressure", "method": {"name": "r²SCAN+U (U = 2.5 eV on Fe), from cells of slightly less and more volume with the shape and atoms relaxed, at 0 K", "program": "dft", "known_error": "In our tests of r²SCAN on nine mostly stiff crystals without moments, the gap's dE/d ln V was on average 1.0 eV from the measured one and its dE/dP 7 meV per GPa, though a soft crystal's error per GPa can be many times that, and those tests say nothing of a magnet's slopes."}, "notes": ["The remaining notes are on the crystal's structure and ground state.", "In our tests on oxides, the gap in r²SCAN with a U missed measured ones by 0.5 eV on average, and was about as often too wide as too narrow.", "r²SCAN+U can choose the wrong magnetic order, or give one to a crystal that really has none."], "caution": "Some of these results are doubtful; see the notes after them.", "structure": {"cell": {"a": 5.016, "b": 4.632, "c": 5.666, "beta": 91.19}, "sites": [["Fe", "4e", 0.219, 0.0263, 0.1667], ["O", "4e", 0.0817, 0.2257, 0.8891], ["F", "4e", 0.4241, 0.7353, 0.3734]], "relaxed_in": "r²SCAN+U (U = 2.5 eV on Fe)", "starting_structure": "a calculated one from the Materials Project"}, "values": {"gap_slope_with_pressure_meV_per_GPa": -10.1, "gap_slope_with_log_volume_eV": 1.19, "least_direct_gap_slope_with_log_volume_eV": null, "log_moment_slope_with_log_volume": 0.02, "hydrostatic_bulk_modulus_GPa": 117}, "ground_state": {"method": "r²SCAN+U", "program": "dft", "energy_above_hull_meV_per_atom": 14, "band_gap_eV": 2.87, "magnetic_order": "antiferromagnetic"}, "notes_on_the_results": {"notes": ["With 2% less and more volume (steps of 0.02 in ln V), and the shape and atoms relaxed, in the same magnetic order, the pressure changes by +2.73 and −1.95 GPa, which is a bulk modulus of 117 GPa. Each 1% of volume changes a by 0.13%, b by 0.40% and c by 0.48%, and the angles too.", "The r²SCAN+U gap changes by −21 meV when squeezed and by +27 meV when stretched, so dE/d ln V is 1.19 eV and dE/dP is −10.1 meV per GPa.", "The least direct gap changes by −50 meV when squeezed and by +12 meV when stretched. Those make no single slope. The squeezed side alone gives a dE/d ln V of 2.50 eV and the stretched side 0.58, and neither counts as a result.", "The integral of the spin density's size, which is 1.48 μB per atom, changes by −0.07% when squeezed and by +0.02% when stretched, so d ln m/d ln V is 0.02.", "The remaining notes are on the crystal's structure and ground state.", "Another structure of this formula, one from the Materials Project in space group P4_2/m, lies 12 meV per atom below the crystal."]}, "run_times": {"this_property": ["r²SCAN+U relaxation in a fixed cell, 9 runs (12 atoms, 300 k-points, spin-polarised): from 27 s to 57 s (both of those: 5 steps) on 16 vCPUs, summing to 6.8 min.", "r²SCAN+U single point with band energies, 3 runs (12 atoms, 300 k-points, spin-polarised): from 16 s to 34 s (both of those: bands at 132 k-points) on 16 vCPUs (Intel Xeon), summing to 78 s.", "Together these used 2.2 vCPU-hours."]}}